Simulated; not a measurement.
{"formula": "Pd12ZnBi3", "space_group": "P4/mmm", "property": "plasma frequency and Fermi velocity", "method": {"name": "r²SCAN", "program": "The DFT code and BoltzTraP2 26.3.1", "known_error": "In our tests on 28 metals, its plasma frequencies missed the measured ones by 13% in the median and were mostly too high, most of all in the magnets Fe and FeSn, at 1.7 and 2.6 times the measured."}, "notes": ["BoltzTraP2 interpolated the bands from 540 irreducible k-points. The sums over the Fermi surface are at 300 K, without spin–orbit coupling. The plasma frequency is Drude's, unscreened. All electrons are taken to have one mean free path λ, which isn't calculated. Correlations that make electrons heavier are left out."], "structure": {"cell": {"a": 4.065, "c": 16.018}, "sites": [["Pd", "1a", 0, 0, 0], ["Pd", "1b", 0, 0, 0.5], ["Pd", "2g", 0, 0, 0.2476], ["Pd", "4i", 0, 0.5, 0.1139], ["Pd", "4i", 0, 0.5, 0.3719], ["Zn", "1c", 0.5, 0.5, 0], ["Bi", "1d", 0.5, 0.5, 0.5], ["Bi", "2h", 0.5, 0.5, 0.2353]], "relaxed_in": "r²SCAN", "starting_structure": "a calculated one from the Alexandria database"}, "values": {"plasma_frequency_eV": 2.34, "rms_fermi_velocity_1e5_m_per_s": 3.8, "resistivity_times_mean_free_path_1e-16_ohm_m2": 37.0, "lowest_plasma_frequency_eV": 1.71, "highest_plasma_frequency_eV": 2.6, "resistivity_times_mean_free_path_along_best_axis_1e-16_ohm_m2": 30.7, "resistivity_times_mean_free_path_along_worst_axis_1e-16_ohm_m2": 62.8}, "ground_state": {"method": "r²SCAN", "program": "dft", "energy_above_hull_meV_per_atom": 3, "magnetic_order": "none"}, "notes_on_the_results": {"notes": ["The plasma frequency is 2.60 eV in the ab plane and 1.71 along c, with a root mean square of 2.34. On their own k-mesh, these sums have 0.24 states per eV and atom at the Fermi level.", "The resistivity times λ is 30.7 × 10⁻¹⁶ Ω m² in the ab plane and 62.8 along c, with a harmonic mean of 37.0."]}, "run_times": {"this_property": ["r²SCAN single point with band energies, 7 runs (16 atoms, 196 k-points): from 9 s (bands at 40 k-points) to 44 s (bands at 320 k-points) on 16 vCPUs (AMD EPYC), summing to 3.1 min.", "BoltzTraP2, band interpolation and Boltzmann transport, 4 runs (16 atoms): from 4 s (10 bands, 40 irreducible k-points) to 8 s (10 bands, 540 irreducible k-points) on 4 vCPUs (AMD EPYC), summing to 22 s.", "Together these used 51 vCPU-minutes."]}}